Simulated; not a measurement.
{"formula": "NaOsO3", "space_group": "Pnma", "property": "relaxed structure and ground state", "method": {"name": "AM05", "program": "VASP 6.6.1", "in_general": "The crystal is relaxed with density functional theory in VASP, a plane-wave PAW code, using AM05, a GGA functional, with spin. DFT starts from a learned potential's guess (PET-MAD or PET-OMat) where that lies near the starting structure, and from the starting structure too where the guess goes far. A few collinear magnetic orders are tried wherever a moment survives, and the relaxation keeps the starting symmetry unless such an order lowers it. All this is at 0 K, for perfectly ordered crystals, without zero-point energy, spin–orbit coupling, a Hubbard U or long-range dispersion forces. VASP gives the energies, forces and stresses, and our own optimiser moves the atoms and the cell, with the stress corrected for the finite cutoff.", "caveats": ["The ground state's runs didn't search the filling of the open d or f shell, so a state of lower energy, perhaps with a gap, may have been missed."]}, "structure": {"cell": {"a": 5.374, "b": 7.56, "c": 5.326}, "sites": [["Na", "4c", 0.0313, 0.25, 0.4919], ["Os", "4a", 0, 0, 0], ["O", "4c", 0.4926, 0.25, 0.5767], ["O", "8d", 0.2133, 0.5384, 0.7123]], "relaxed_in": "AM05", "starting_structure": "a calculated one from the Materials Project", "before_relaxation": {"space_group": "Pnma", "cell": {"a": 5.4, "b": 7.564, "c": 5.301}, "sites": [["Na", "4c", 0.0426, 0.25, 0.4888], ["Os", "4a", 0, 0, 0], ["O", "4c", 0.4769, 0.25, 0.5874], ["O", "8d", 0.2069, 0.5451, 0.7044]]}}, "values": {"volume_Å3_per_atom": 10.82, "density_g_per_cm3": 8.02, "band_gap_eV": 0.0, "magnetic_order": "antiferromagnetic", "net_spin_moment_μB_per_formula_unit": 0.0, "largest_atomic_spin_moment_μB": 0.57}, "notes_on_the_results": {"notes": ["Relaxed NaOsO₃: space group Pnma, 20 atoms in the primitive cell, 10.82 Å³ per atom, 8.02 g/cm³", "Neighbours: Na has 9 O at 2.31 to 2.93 Å [1 more O at 3.04 Å]. Os has 6 O (4 at 1.93 and 2 at 1.94 Å) [OsO₆ octahedron]. O1 has 2 Os at 1.93 Å (156° apart) and 3 Na (1 at 2.31, 1 at 2.52 and 1 at 2.93 Å). O2 has 2 Os at 1.93 and 1.94 Å (156° apart) and 3 Na (1 at 2.34, 1 at 2.58 and 1 at 2.66 Å). The shortest Na–Os distance is 3.15 Å, Na–Na 3.72 Å and Os–Os 3.78 Å.", "Elemental O couldn't be calculated in AM05, so there is no formation energy.", "Magnetism: antiferromagnetic, with no net moment. Spins are opposed in all of the Os–Os pairs at 3.78 Å and in none at 5.33 Å. The spins form alternating (110) layers, 2.2 Å apart. The pairs that O bridges at over 140° are Os–O–Os at 3.78 Å (156°), all opposed. The moments within atomic spheres, whose radii are about 0.4 of each atom's shortest bond and so grow with it, are Os ±0.57 μB.", "This is the lowest state found from 19 collinear starts. On the structure relaxed from parallel spins, rougher runs with fewer k-points give the states these energies in meV per Os, by the share of Os–Os pairs that are opposed: this order (all at 3.78 Å), −8.5; no moments, 0. With each relaxed and with the full k-points, this state lies 12.9 meV per Os below the state without moments.", "Band gap (AM05): none, as the valence and conduction bands overlap, by at least 0.09 eV. The density of states at the Fermi level, averaged over about 0.1 eV, is 0.20 per eV per atom."]}, "run_times": {"this_calculation": ["VASP, AM05 single point, 24 runs: from 32 s (20 atoms, 72 k-points, light settings) to 7.3 min (40 atoms, 32 k-points, spin-polarised, light settings) on 32 vCPUs, summing to 74 min.", "The learned potential PET-OMat, finite-difference Hessian to precondition DFT's relaxation, 5 runs (20 atoms): 8 to 11 s each on 4 vCPUs (AMD EPYC), summing to 48 s.", "VASP, AM05 relaxation, 5 runs (20 atoms): from 4.6 min (216 k-points, 5 steps) to 12 min (96 k-points, 5 steps) on 32 vCPUs, summing to 42 min.", "VASP, AM05 single point with band energies (20 atoms, 216 k-points, bands at 322 k-points, spin-polarised): 9.9 min on 32 vCPUs (AMD EPYC).", "Together these used 67 vCPU-hours."]}}